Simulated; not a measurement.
{"material": "Rh on AlN(000-1)", "family": "contacts to nitride semiconductors", "design": {"semiconductor": "AlN", "face": "(000-1)", "contact": "Rh"}, "name": "Rh on AlN(000-1)", "semiconductor": "AlN", "semiconductor_face": "(000-1)", "contact": "Rh", "contact_structure": "fcc", "contact_space_group": "Fm-3m", "spin": "none, so any magnetic order is left out", "terminating_element": null, "segregated_element": null, "method": "Periodic cells of alternating semiconductor and contact, each with two interfaces and its own orientation of the contact, which takes the strain. The learned potential PET-MAD chose each cell's endings and arrangement. Our DFT code then relaxed all but the semiconductor's middle in r²SCAN (PAW, 480 eV). A barrier joins r²SCAN's Fermi level to the bulk's HSE06 band edges through the electrostatic potential in that middle, with spin–orbit coupling in the valence edge. It is the named face's, and the interface energy is the mean of that face's and the opposite one's. The interface energy is against the bulk semiconductor and the strained contact, whose strain energy is the learned potential's, at the chemical potentials given, which are in the middle of any range that is left free, and against the pure element for any added atoms. That with no reservoir has each cell at the potentials that favour it least, of those that the two crystals allow. A relaxation has settled once its forces are under 0.12 eV/Å and the next step promises under 0.03 eV, or once they are under 0.35 eV/Å and two steps have gained under 0.03 eV.", "check_against_measurements": {"summary": "This method failed its comparison with measurements on such contacts. Against published electron barriers of 13 contacts on GaN and AlN, it was 1.16 eV off (root mean square), though studies of n-type and p-type layers differ by more than that among themselves. Within one study, the difference between two contacts was 1.00 eV off, which is worse than the 0.42 eV of predicting none. AlGaN₂, BN, most compounds and interface energies are unchecked. That comparison came before the search was made to favour stoichiometric faces, and a rerun of most of its cases was still worse than predicting none. The calculated gaps of GaN and AlN are 3.15 and 5.61 eV, against a measured 3.43 (Liu et al., MRS Proceedings) and 6.02 (Physical Review B 82, 075208, 2010). So these values are this method's, and aren't known to be a real contact's.", "properties": {}}, "notes": ["on this polar face the barrier is rough, as the potential's slope in the semiconductor's middle is followed in a straight line to the face", "every interface is clean and at 0 K; the search lets the outer 3 to 4 Å of each crystal mix, which for a reactive metal can take up most or all of the contact, as that may be only 11 Å thick", "the search is short and can miss the lowest arrangement, and the barriers have no image lowering or band bending", "the k-mesh is shifted to leave out the zone's centre, so states at a band's very edge aren't sampled; a negative barrier means that the Fermi level lies in the band, and its size is rough", "VASP supplied the band edges' small steps from the k-mesh to the true extrema, and the spin–orbit shift", "in choosing the cells, any more or less N than a stoichiometric face has was priced at whichever end of the semiconductor's range of chemical potentials favours it least", "the search could add or remove outer atoms, so the element that meets the contact needn't be the one that usually ends this face"], "electron_barrier_eV": 3.48, "hole_barrier_eV": 2.13, "hse06_band_gap_eV": 5.61, "interface_energy_J_per_m2": 2.43, "interface_energy_with_no_reservoir_J_per_m2": 2.43, "values_are": "means over the cells", "cells_without_a_result": 0, "barrier_standard_error_eV": 0.14, "barrier_standard_error_is": "from the 0.27 eV by which such a contact's cells usually scatter", "chemical_potentials_against_the_elements_eV": {"Al": -1.63, "N": -1.63, "Rh": 0.0}, "cells": [{"contact_face": "(111)", "contact_strains_percent": [0.1, 0.1], "area_angstrom2": 25.1, "formula": "Al27N27Rh28", "electron_barrier_eV": 3.51, "hole_barrier_eV": 2.1, "interface_energy_J_per_m2": 2.33, "rough_electron_barrier_at_the_opposite_face_eV": 3.42, "k_mesh": [6, 6, 1], "largest_force_eV_per_angstrom": 0.097, "relaxation_settled": true, "thickest_mixed_layer_angstrom": 0.0, "contact_atoms": 28, "contact_atoms_over_3.6_angstrom_from_the_semiconductors": 20, "structure_from_the_learned_potential": {"lattice_angstrom": [[4.659, 2.69, 0.0], [-4.659, 2.69, 0.0], [-1.542, -0.917, 37.987]], "species": ["Rh", "Rh", "Rh", "Rh", "Rh", "Rh", "Rh", "Rh", "Al", "Al", "Al", "N", "N", "N", "Al", "Al", "Al", "N", "N", "N", "Al", "Al", "Al", "N", "N", "N", "Al", "Al", "Al", "N", "N", "N", "Al", "Al", "Al", "N", "N", "N", "Al", "Al", "Al", "N", "N", "N", "Al", "Al", "Al", "N", "N", "N", "Al", "Al", "Al", "N", "N", "N", "Al", "Al", "Al", "N", "N", "N", "Rh", "Rh", "Rh", "Rh", "Rh", "Rh", "Rh", "Rh", "Rh", "Rh", "Rh", "Rh", "Rh", "Rh", "Rh", "Rh", "Rh", "Rh", "Rh", "Rh"], "cartesian_positions_angstrom": [[-1.549, 2.699, -14.816], [0.784, 4.059, -14.814], [3.12, 2.688, -14.813], [0.766, 1.35, -14.814], [1.555, 2.699, -12.714], [-0.776, 4.055, -12.589], [-3.114, 2.69, -12.59], [-0.764, 1.348, -12.589], [-1.554, 2.689, -10.323], [-0.001, 5.379, -10.312], [1.552, 2.69, -10.243], [-1.544, 0.902, -9.667], [-0.011, 3.59, -9.666], [-3.106, 3.574, -9.667], [-1.549, 0.9, -7.754], [-0.008, 3.59, -7.753], [-3.106, 3.58, -7.753], [1.551, 2.69, -7.186], [-1.553, 2.689, -7.17], [-0.001, 0.001, -7.172], [-1.553, 2.69, -5.266], [-0.0, -0.001, -5.267], [1.554, 2.69, -5.274], [1.552, 0.898, -4.685], [-1.554, 0.896, -4.685], [0.001, 3.584, -4.685], [1.553, 0.897, -2.781], [-1.553, 0.897, -2.781], [0.0, 3.586, -2.781], [-1.553, 2.69, -2.193], [0.0, 0.0, -2.193], [1.553, 2.69, -2.193], [-1.553, 2.69, -0.294], [0.0, 0.0, -0.294], [1.553, 2.69, -0.294], [1.553, 0.897, 0.294], [-1.553, 0.897, 0.294], [0.0, 3.586, 0.294], [1.553, 0.897, 2.193], [-1.553, 0.897, 2.193], [0.0, 3.586, 2.193], [-1.553, 2.69, 2.781], [0.0, 0.0, 2.781], [1.553, 2.69, 2.781], [-1.55, 2.689, 4.681], [0.001, 0.002, 4.681], [1.553, 2.689, 4.681], [1.556, 0.894, 5.272], [-1.554, 0.895, 5.273], [0.001, 3.589, 5.273], [-3.101, 3.585, 7.172], [0.0, 3.59, 7.174], [3.104, 3.584, 7.174], [1.546, 2.685, 7.762], [0.002, 0.008, 7.763], [-1.546, 2.685, 7.764], [1.543, 2.681, 9.665], [0.004, 0.01, 9.667], [-1.54, 2.679, 9.668], [3.086, 3.565, 10.204], [0.0, 3.61, 10.204], [-3.08, 3.573, 10.212], [2.452, 3.188, 12.214], [0.016, 4.345, 12.216], [-2.419, 3.186, 12.217], [0.019, 1.777, 12.335], [-1.537, 4.47, 14.398], [-1.544, 1.821, 14.416], [0.832, 3.112, 14.418], [-3.897, 3.098, 14.421], [1.57, 1.788, 16.605], [-0.769, 3.123, 16.604], [-0.756, 0.43, 16.603], [-3.09, 1.78, 16.596], [0.014, 1.781, 18.806], [-2.314, 3.126, 18.802], [2.343, 3.125, 18.802], [0.014, 4.472, 18.803], [-1.54, 1.785, 21.005], [-3.872, 3.124, 21.005], [0.793, 3.125, 21.005], [-1.539, 4.471, 20.992]]}, "structure_relaxed_in_r2scan": {"lattice_angstrom": [[4.659, 2.69, 0.0], [-4.659, 2.69, 0.0], [-1.536, -0.918, 38.012]], "species": ["Rh", "Rh", "Rh", "Rh", "Rh", "Rh", "Rh", "Rh", "Al", "Al", "Al", "N", "N", "N", "Al", "Al", "Al", "N", "N", "N", "Al", "Al", "Al", "N", "N", "N", "Al", "Al", "Al", "N", "N", "N", "Al", "Al", "Al", "N", "N", "N", "Al", "Al", "Al", "N", "N", "N", "Al", "Al", "Al", "N", "N", "N", "Al", "Al", "Al", "N", "N", "N", "Al", "Al", "Al", "N", "N", "N", "Rh", "Rh", "Rh", "Rh", "Rh", "Rh", "Rh", "Rh", "Rh", "Rh", "Rh", "Rh", "Rh", "Rh", "Rh", "Rh", "Rh", "Rh", "Rh", "Rh"], "cartesian_positions_angstrom": [[-1.55, 2.698, -14.834], [0.78, 4.054, -14.848], [3.112, 2.687, -14.845], [0.76, 1.347, -14.845], [1.552, 2.698, -12.713], [-0.772, 4.044, -12.639], [-3.108, 2.697, -12.635], [-0.769, 1.346, -12.638], [-1.552, 2.69, -10.315], [0.001, 5.38, -10.308], [1.554, 2.691, -10.251], [-1.545, 0.902, -9.658], [-0.007, 3.591, -9.657], [-3.104, 3.579, -9.658], [-1.547, 0.901, -7.758], [-0.006, 3.59, -7.757], [-3.105, 3.58, -7.758], [1.553, 2.69, -7.176], [-1.553, 2.69, -7.161], [0.0, 0.0, -7.162], [-1.553, 2.69, -5.266], [0.0, 0.0, -5.267], [1.553, 2.69, -5.273], [1.553, 0.898, -4.679], [-1.554, 0.896, -4.679], [0.001, 3.586, -4.679], [1.553, 0.897, -2.781], [-1.553, 0.897, -2.781], [0.0, 3.586, -2.781], [-1.553, 2.69, -2.193], [0.0, 0.0, -2.193], [1.553, 2.69, -2.193], [-1.553, 2.69, -0.294], [0.0, 0.0, -0.294], [1.553, 2.69, -0.294], [1.553, 0.897, 0.294], [-1.553, 0.897, 0.294], [0.0, 3.586, 0.294], [1.553, 0.897, 2.193], [-1.553, 0.897, 2.193], [0.0, 3.586, 2.193], [-1.553, 2.69, 2.781], [0.0, 0.0, 2.781], [1.553, 2.69, 2.781], [-1.552, 2.689, 4.683], [0.001, -0.0, 4.683], [1.553, 2.689, 4.683], [1.555, 0.895, 5.269], [-1.553, 0.895, 5.27], [0.001, 3.587, 5.27], [-3.102, 3.584, 7.173], [0.001, 3.588, 7.173], [3.105, 3.584, 7.173], [1.549, 2.685, 7.757], [0.002, 0.006, 7.756], [-1.546, 2.685, 7.757], [1.55, 2.686, 9.668], [0.004, 0.004, 9.666], [-1.546, 2.684, 9.667], [3.093, 3.573, 10.205], [0.002, 3.606, 10.203], [-3.086, 3.576, 10.206], [2.444, 3.179, 12.229], [0.008, 4.359, 12.226], [-2.423, 3.178, 12.229], [0.011, 1.787, 12.31], [-1.533, 4.466, 14.398], [-1.534, 1.81, 14.413], [0.825, 3.116, 14.416], [-3.888, 3.113, 14.417], [1.567, 1.784, 16.61], [-0.77, 3.123, 16.606], [-0.754, 0.433, 16.603], [-3.089, 1.778, 16.591], [0.012, 1.78, 18.8], [-2.322, 3.126, 18.792], [2.344, 3.126, 18.794], [0.01, 4.467, 18.793], [-1.537, 1.78, 20.992], [-3.869, 3.126, 20.994], [0.792, 3.127, 20.992], [-1.538, 4.469, 20.97]]}}, {"contact_face": "(100)", "contact_strains_percent": [1.1, 0.1], "area_angstrom2": 58.5, "formula": "Al63N63Rh56", "electron_barrier_eV": 3.18, "hole_barrier_eV": 2.43, "interface_energy_J_per_m2": 2.39, "rough_electron_barrier_at_the_opposite_face_eV": 3.16, "k_mesh": [6, 4, 1], "largest_force_eV_per_angstrom": 0.112, "relaxation_settled": true, "thickest_mixed_layer_angstrom": 0.0, "contact_atoms": 56, "contact_atoms_over_3.6_angstrom_from_the_semiconductors": 40, "structure_from_the_learned_potential": {"lattice_angstrom": [[4.659, 2.69, 0.0], [-7.765, 8.069, 0.0], [-1.899, 4.082, 35.951]], "species": ["Rh", "Rh", "Rh", "Rh", "Rh", "Rh", "Rh", "Rh", "Rh", "Rh", "Rh", "Rh", "Rh", "Rh", "Rh", "Rh", "Al", "Al", "Al", "Al", "Al", "Al", "Al", "N", "N", "N", "N", "N", "N", "N", "Al", "Al", "Al", "Al", "Al", "Al", "Al", "N", "N", "N", "N", "N", "N", "N", "Al", "Al", "Al", "Al", "Al", "Al", "Al", "N", "N", "N", "N", "N", "N", "N", "Al", "Al", "Al", "Al", "Al", "Al", "Al", "N", "N", "N", "N", "N", "N", "N", "Al", "Al", "Al", "Al", "Al", "Al", "Al", "N", "N", "N", "N", "N", "N", "N", "Al", "Al", "Al", "Al", "Al", "Al", "Al", "N", "N", "N", "N", "N", "N", "N", "Al", "Al", "Al", "Al", "Al", "Al", "Al", "N", "N", "N", "N", "N", "N", "N", "Al", "Al", "Al", "Al", "Al", "Al", "Al", "N", "N", "N", "N", "N", "N", "N", "Al", "Al", "Al", "Al", "Al", "Al", "Al", "N", "N", "N", "N", "N", "N", "N", "Rh", "Rh", "Rh", "Rh", "Rh", "Rh", "Rh", "Rh", "Rh", "Rh", "Rh", "Rh", "Rh", "Rh", "Rh", "Rh", "Rh", "Rh", "Rh", "Rh", "Rh", "Rh", "Rh", "Rh", "Rh", "Rh", "Rh", "Rh", "Rh", "Rh", "Rh", "Rh", "Rh", "Rh", "Rh", "Rh", "Rh", "Rh", "Rh", "Rh"], "cartesian_positions_angstrom": [[-1.556, 2.66, -14.369], [-0.211, 0.328, -14.365], [-2.904, 4.994, -14.366], [-1.96, 8.742, -14.35], [-4.256, 7.345, -14.347], [-0.585, 6.386, -14.324], [2.155, 1.644, -14.317], [0.792, 4.019, -14.301], [-6.145, 7.847, -12.52], [0.261, 2.136, -12.519], [-2.463, 6.854, -12.52], [-1.102, 4.496, -12.52], [-4.781, 5.493, -12.498], [-3.824, 9.211, -12.489], [1.244, 5.841, -12.462], [2.598, 3.5, -12.456], [-1.529, 2.702, -10.367], [0.014, 0.013, -10.346], [-3.089, 5.382, -10.34], [-1.556, 8.072, -10.295], [-4.66, 8.062, -10.287], [-0.021, 5.371, -10.257], [1.534, 2.674, -10.254], [3.114, 3.592, -9.701], [-3.094, 3.587, -9.7], [-3.099, 8.975, -9.676], [-4.648, 6.275, -9.672], [-1.555, 6.28, -9.653], [-6.209, 8.96, -9.648], [-0.003, 3.584, -9.642], [3.107, 3.59, -7.768], [-3.102, 3.586, -7.768], [-3.108, 8.971, -7.757], [-4.655, 6.271, -7.756], [-1.559, 6.279, -7.747], [-6.212, 8.96, -7.744], [-0.005, 3.585, -7.742], [0.002, 5.384, -7.179], [1.557, 2.691, -7.18], [-3.106, 5.372, -7.174], [-1.554, 8.074, -7.176], [-4.655, 8.065, -7.176], [-1.558, 2.687, -7.176], [4.653, 2.692, -7.176], [-4.657, 8.068, -5.269], [-3.106, 5.377, -5.267], [-1.553, 8.071, -5.268], [-1.555, 2.688, -5.268], [0.002, 5.38, -5.27], [-0.002, -0.0, -5.268], [1.556, 2.691, -5.271], [1.552, 0.896, -4.687], [-4.658, 6.275, -4.685], [-3.107, 8.966, -4.684], [-3.106, 3.585, -4.683], [-1.553, 6.276, -4.687], [3.106, 3.586, -4.682], [-0.0, 3.585, -4.688], [1.553, 0.897, -2.781], [-4.659, 6.276, -2.781], [-3.106, 8.966, -2.781], [-3.106, 3.586, -2.781], [-1.553, 6.276, -2.781], [3.106, 3.586, -2.781], [0.0, 3.586, -2.781], [-4.659, 8.069, -2.193], [-3.106, 5.38, -2.193], [-1.553, 8.069, -2.193], [-1.553, 2.69, -2.193], [0.0, 5.38, -2.193], [0.0, 0.0, -2.193], [1.553, 2.69, -2.193], [-4.659, 8.069, -0.294], [-3.106, 5.38, -0.294], [-1.553, 8.069, -0.294], [-1.553, 2.69, -0.294], [0.0, 5.38, -0.294], [0.0, 0.0, -0.294], [1.553, 2.69, -0.294], [1.553, 0.897, 0.294], [-4.659, 6.276, 0.294], [-3.106, 8.966, 0.294], [-3.106, 3.586, 0.294], [-1.553, 6.276, 0.294], [3.106, 3.586, 0.294], [0.0, 3.586, 0.294], [1.553, 0.897, 2.193], [-4.659, 6.276, 2.193], [-3.106, 8.966, 2.193], [-3.106, 3.586, 2.193], [-1.553, 6.276, 2.193], [3.106, 3.586, 2.193], [0.0, 3.586, 2.193], [-4.659, 8.069, 2.781], [-3.106, 5.38, 2.781], [-1.553, 8.069, 2.781], [-1.553, 2.69, 2.781], [0.0, 5.38, 2.781], [0.0, 0.0, 2.781], [1.553, 2.69, 2.781], [-4.657, 8.07, 4.676], [-3.103, 5.38, 4.675], [-1.552, 8.068, 4.68], [-1.551, 2.69, 4.676], [-0.001, 5.38, 4.68], [0.001, -0.001, 4.682], [1.553, 2.69, 4.682], [1.557, 0.894, 5.274], [-4.656, 6.276, 5.271], [-3.106, 8.962, 5.278], [-3.104, 3.588, 5.271], [-1.555, 6.275, 5.28], [3.106, 3.59, 5.273], [-0.003, 3.587, 5.278], [-4.659, 6.278, 7.162], [-3.104, 3.586, 7.162], [3.107, 3.587, 7.17], [1.554, 0.896, 7.171], [-1.548, 6.278, 7.177], [-0.004, 3.589, 7.177], [-3.105, 8.961, 7.177], [-7.762, 8.065, 7.753], [1.552, 2.694, 7.752], [-1.541, 8.073, 7.764], [0.01, 5.387, 7.763], [-3.113, 5.375, 7.778], [-1.564, 2.692, 7.786], [-4.662, 8.058, 7.787], [1.557, 2.707, 9.65], [-7.746, 8.059, 9.651], [-3.081, 5.389, 9.664], [-1.533, 8.068, 9.662], [0.012, 5.392, 9.662], [-1.537, 2.684, 9.69], [-4.653, 8.08, 9.691], [-1.54, 6.279, 10.138], [0.0, 3.61, 10.156], [-3.082, 8.948, 10.156], [3.123, 3.56, 10.185], [1.542, 0.919, 10.184], [-3.117, 3.592, 10.316], [-4.655, 6.256, 10.318], [-3.943, 4.894, 12.075], [1.18, 1.44, 12.171], [3.394, 2.984, 12.173], [-1.602, 6.245, 12.174], [-0.198, 3.824, 12.183], [-2.997, 8.671, 12.184], [2.065, 5.276, 12.204], [-5.267, 7.213, 12.206], [-2.091, 4.402, 14.014], [-3.443, 6.743, 14.014], [0.216, 5.747, 14.029], [-1.126, 8.07, 14.03], [-4.809, 9.112, 14.036], [-0.722, 2.036, 14.036], [1.589, 3.394, 14.04], [-7.135, 7.746, 14.041], [-3.94, 4.896, 15.926], [-5.294, 7.238, 15.93], [1.111, 1.522, 15.935], [-0.253, 3.882, 15.916], [-1.614, 6.239, 15.899], [-2.976, 8.597, 15.916], [3.427, 2.889, 15.936], [2.07, 5.243, 15.931], [-3.454, 6.742, 17.813], [-4.813, 9.095, 17.819], [1.587, 3.386, 17.823], [0.232, 5.74, 17.824], [-1.124, 8.088, 17.824], [-7.143, 7.748, 17.825], [-0.739, 2.041, 17.822], [-2.098, 4.394, 17.815], [-2.956, 8.596, 19.717], [3.446, 2.878, 19.713], [2.08, 5.234, 19.713], [-3.941, 4.896, 19.714], [-5.299, 7.248, 19.714], [1.108, 1.538, 19.712], [-0.247, 3.897, 19.715], [-1.6, 6.249, 19.717]]}, "structure_relaxed_in_r2scan": {"lattice_angstrom": [[4.659, 2.69, 0.0], [-7.765, 8.069, 0.0], [-1.919, 4.07, 35.984]], "species": ["Rh", "Rh", "Rh", "Rh", "Rh", "Rh", "Rh", "Rh", "Rh", "Rh", "Rh", "Rh", "Rh", "Rh", "Rh", "Rh", "Al", "Al", "Al", "Al", "Al", "Al", "Al", "N", "N", "N", "N", "N", "N", "N", "Al", "Al", "Al", "Al", "Al", "Al", "Al", "N", "N", "N", "N", "N", "N", "N", "Al", "Al", "Al", "Al", "Al", "Al", "Al", "N", "N", "N", "N", "N", "N", "N", "Al", "Al", "Al", "Al", "Al", "Al", "Al", "N", "N", "N", "N", "N", "N", "N", "Al", "Al", "Al", "Al", "Al", "Al", "Al", "N", "N", "N", "N", "N", "N", "N", "Al", "Al", "Al", "Al", "Al", "Al", "Al", "N", "N", "N", "N", "N", "N", "N", "Al", "Al", "Al", "Al", "Al", "Al", "Al", "N", "N", "N", "N", "N", "N", "N", "Al", "Al", "Al", "Al", "Al", "Al", "Al", "N", "N", "N", "N", "N", "N", "N", "Al", "Al", "Al", "Al", "Al", "Al", "Al", "N", "N", "N", "N", "N", "N", "N", "Rh", "Rh", "Rh", "Rh", "Rh", "Rh", "Rh", "Rh", "Rh", "Rh", "Rh", "Rh", "Rh", "Rh", "Rh", "Rh", "Rh", "Rh", "Rh", "Rh", "Rh", "Rh", "Rh", "Rh", "Rh", "Rh", "Rh", "Rh", "Rh", "Rh", "Rh", "Rh", "Rh", "Rh", "Rh", "Rh", "Rh", "Rh", "Rh", "Rh"], "cartesian_positions_angstrom": [[-1.542, 2.666, -14.386], [-0.187, 0.319, -14.386], [-2.897, 5.014, -14.384], [-1.93, 8.731, -14.377], [-4.25, 7.371, -14.376], [-0.562, 6.384, -14.358], [2.163, 1.665, -14.359], [0.805, 4.029, -14.346], [-6.11, 7.871, -12.554], [0.293, 2.156, -12.552], [-2.429, 6.873, -12.557], [-1.068, 4.515, -12.554], [-4.75, 5.519, -12.538], [-3.786, 9.226, -12.536], [1.272, 5.861, -12.506], [2.627, 3.509, -12.505], [-1.524, 2.707, -10.348], [0.019, 0.01, -10.33], [-3.092, 5.39, -10.325], [-1.558, 8.063, -10.288], [-4.67, 8.067, -10.284], [-0.024, 5.363, -10.256], [1.527, 2.676, -10.254], [3.111, 3.591, -9.7], [-3.099, 3.588, -9.698], [-3.103, 8.97, -9.673], [-4.655, 6.276, -9.668], [-1.553, 6.277, -9.639], [-6.211, 8.965, -9.635], [-0.0, 3.585, -9.624], [3.105, 3.588, -7.773], [-3.105, 3.584, -7.772], [-3.11, 8.968, -7.762], [-4.659, 6.27, -7.759], [-1.559, 6.276, -7.746], [-6.215, 8.96, -7.744], [-0.006, 3.583, -7.738], [0.002, 5.383, -7.171], [1.557, 2.69, -7.171], [-3.11, 5.372, -7.171], [-1.557, 8.072, -7.171], [-4.657, 8.064, -7.171], [-1.562, 2.685, -7.172], [4.65, 2.69, -7.172], [-4.658, 8.067, -5.268], [-3.108, 5.376, -5.268], [-1.555, 8.071, -5.268], [-1.557, 2.687, -5.268], [0.0, 5.381, -5.268], [-0.004, -0.0, -5.269], [1.555, 2.69, -5.268], [1.552, 0.895, -4.685], [-4.659, 6.274, -4.682], [-3.108, 8.966, -4.682], [-3.106, 3.585, -4.68], [-1.555, 6.276, -4.685], [3.105, 3.586, -4.68], [-0.002, 3.585, -4.686], [1.553, 0.897, -2.781], [-4.659, 6.276, -2.781], [-3.106, 8.966, -2.781], [-3.106, 3.586, -2.781], [-1.553, 6.276, -2.781], [3.106, 3.586, -2.781], [0.0, 3.586, -2.781], [-4.659, 8.069, -2.193], [-3.106, 5.38, -2.193], [-1.553, 8.069, -2.193], [-1.553, 2.69, -2.193], [0.0, 5.38, -2.193], [0.0, 0.0, -2.193], [1.553, 2.69, -2.193], [-4.659, 8.069, -0.294], [-3.106, 5.38, -0.294], [-1.553, 8.069, -0.294], [-1.553, 2.69, -0.294], [0.0, 5.38, -0.294], [0.0, 0.0, -0.294], [1.553, 2.69, -0.294], [1.553, 0.897, 0.294], [-4.659, 6.276, 0.294], [-3.106, 8.966, 0.294], [-3.106, 3.586, 0.294], [-1.553, 6.276, 0.294], [3.106, 3.586, 0.294], [0.0, 3.586, 0.294], [1.553, 0.897, 2.193], [-4.659, 6.276, 2.193], [-3.106, 8.966, 2.193], [-3.106, 3.586, 2.193], [-1.553, 6.276, 2.193], [3.106, 3.586, 2.193], [0.0, 3.586, 2.193], [-4.659, 8.069, 2.781], [-3.106, 5.38, 2.781], [-1.553, 8.069, 2.781], [-1.553, 2.69, 2.781], [0.0, 5.38, 2.781], [0.0, 0.0, 2.781], [1.553, 2.69, 2.781], [-4.656, 8.07, 4.677], [-3.104, 5.38, 4.676], [-1.552, 8.068, 4.68], [-1.551, 2.691, 4.677], [0.0, 5.38, 4.68], [0.002, -0.0, 4.68], [1.554, 2.691, 4.68], [1.557, 0.897, 5.267], [-4.655, 6.276, 5.269], [-3.104, 8.964, 5.271], [-3.103, 3.588, 5.269], [-1.554, 6.275, 5.276], [3.109, 3.589, 5.267], [-0.001, 3.588, 5.271], [-4.656, 6.277, 7.164], [-3.102, 3.587, 7.165], [3.111, 3.587, 7.164], [1.557, 0.899, 7.164], [-1.549, 6.277, 7.175], [0.001, 3.591, 7.169], [-3.101, 8.963, 7.169], [-7.758, 8.067, 7.744], [1.555, 2.695, 7.744], [-1.542, 8.072, 7.755], [0.009, 5.387, 7.755], [-3.109, 5.376, 7.777], [-1.554, 2.69, 7.767], [-4.659, 8.066, 7.766], [1.56, 2.709, 9.645], [-7.743, 8.064, 9.646], [-3.087, 5.389, 9.678], [-1.53, 8.074, 9.659], [0.017, 5.394, 9.659], [-1.535, 2.686, 9.673], [-4.652, 8.084, 9.672], [-1.535, 6.285, 10.158], [0.004, 3.61, 10.164], [-3.082, 8.954, 10.164], [3.127, 3.562, 10.188], [1.544, 0.925, 10.186], [-3.101, 3.58, 10.282], [-4.66, 6.281, 10.281], [-3.947, 4.894, 12.175], [1.159, 1.456, 12.191], [3.395, 2.959, 12.19], [-1.601, 6.246, 12.198], [-0.213, 3.839, 12.198], [-2.993, 8.65, 12.197], [2.053, 5.279, 12.208], [-5.273, 7.204, 12.208], [-2.096, 4.393, 14.035], [-3.447, 6.737, 14.037], [0.223, 5.75, 14.054], [-1.122, 8.082, 14.054], [-4.809, 9.1, 14.039], [-0.73, 2.035, 14.036], [1.588, 3.395, 14.046], [-7.136, 7.745, 14.044], [-3.94, 4.895, 15.945], [-5.296, 7.244, 15.935], [1.111, 1.525, 15.93], [-0.251, 3.882, 15.923], [-1.614, 6.239, 15.919], [-2.975, 8.597, 15.925], [3.432, 2.884, 15.931], [2.075, 5.235, 15.935], [-3.453, 6.746, 17.821], [-4.813, 9.097, 17.823], [1.592, 3.383, 17.824], [0.235, 5.738, 17.827], [-1.122, 8.091, 17.83], [-7.14, 7.751, 17.827], [-0.736, 2.036, 17.823], [-2.094, 4.393, 17.821], [-2.962, 8.594, 19.722], [3.443, 2.875, 19.718], [2.08, 5.23, 19.715], [-3.94, 4.896, 19.718], [-5.299, 7.25, 19.719], [1.107, 1.535, 19.715], [-0.25, 3.89, 19.715], [-1.605, 6.244, 19.721]]}}, {"contact_face": "(111)", "contact_strains_percent": [1.9, 1.9], "area_angstrom2": 58.5, "formula": "Al63N63Rh63", "electron_barrier_eV": 3.51, "hole_barrier_eV": 2.09, "interface_energy_J_per_m2": 2.36, "rough_electron_barrier_at_the_opposite_face_eV": 3.41, "k_mesh": [4, 4, 1], "largest_force_eV_per_angstrom": 0.1, "relaxation_settled": true, "thickest_mixed_layer_angstrom": 0.0, "contact_atoms": 63, "contact_atoms_over_3.6_angstrom_from_the_semiconductors": 45, "structure_from_the_learned_potential": {"lattice_angstrom": [[6.212, 5.38, 0.0], [-7.765, 2.69, 0.0], [0.01, -3.593, 37.827]], "species": ["Rh", "Rh", "Rh", "Rh", "Rh", "Rh", "Rh", "Rh", "Rh", "Rh", "Rh", "Rh", "Rh", "Rh", "Rh", "Rh", "Rh", "Rh", "Al", "Al", "Al", "Al", "Al", "Al", "Al", "N", "N", "N", "N", "N", "N", "N", "Al", "Al", "Al", "Al", "Al", "Al", "Al", "N", "N", "N", "N", "N", "N", "N", "Al", "Al", "Al", "Al", "Al", "Al", "Al", "N", "N", "N", "N", "N", "N", "N", "Al", "Al", "Al", "Al", "Al", "Al", "Al", "N", "N", "N", "N", "N", "N", "N", "Al", "Al", "Al", "Al", "Al", "Al", "Al", "N", "N", "N", "N", "N", "N", "N", "Al", "Al", "Al", "Al", "Al", "Al", "Al", "N", "N", "N", "N", "N", "N", "N", "Al", "Al", "Al", "Al", "Al", "Al", "Al", "N", "N", "N", "N", "N", "N", "N", "Al", "Al", "Al", "Al", "Al", "Al", "Al", "N", "N", "N", "N", "N", "N", "N", "Al", "Al", "Al", "Al", "Al", "Al", "Al", "N", "N", "N", "N", "N", "N", "N", "Rh", "Rh", "Rh", "Rh", "Rh", "Rh", "Rh", "Rh", "Rh", "Rh", "Rh", "Rh", "Rh", "Rh", "Rh", "Rh", "Rh", "Rh", "Rh", "Rh", "Rh", "Rh", "Rh", "Rh", "Rh", "Rh", "Rh", "Rh", "Rh", "Rh", "Rh", "Rh", "Rh", "Rh", "Rh", "Rh", "Rh", "Rh", "Rh", "Rh", "Rh", "Rh", "Rh", "Rh", "Rh"], "cartesian_positions_angstrom": [[-1.015, 6.61, -14.789], [-0.555, 3.879, -14.789], [1.581, 5.642, -14.789], [-3.13, 4.823, -14.773], [2.049, 2.942, -14.774], [-5.122, 2.988, -14.773], [-0.003, 1.183, -14.74], [4.139, 4.789, -14.739], [-2.573, 2.09, -14.738], [0.003, 5.378, -12.713], [-6.696, 2.657, -12.618], [0.482, 2.691, -12.615], [2.547, 4.466, -12.615], [-2.059, 3.627, -12.616], [-2.564, 6.303, -12.613], [-4.126, 1.757, -12.613], [-4.658, 4.48, -12.566], [-1.553, 0.894, -12.502], [1.585, 2.686, -10.311], [-4.672, 2.718, -10.31], [-3.125, 5.353, -10.309], [3.089, 5.399, -10.303], [-1.561, 8.045, -10.301], [-1.527, 2.694, -10.301], [-0.001, 5.379, -10.25], [-1.552, 0.895, -9.7], [3.11, 3.597, -9.672], [-3.098, 3.576, -9.672], [-6.223, 3.584, -9.672], [-1.571, 6.262, -9.667], [1.55, 6.297, -9.667], [0.021, 3.576, -9.667], [-1.554, 0.897, -7.763], [3.106, 3.588, -7.756], [-6.213, 3.586, -7.756], [-3.106, 3.586, -7.756], [-1.561, 6.272, -7.754], [1.553, 6.285, -7.754], [0.007, 3.582, -7.754], [3.107, 5.383, -7.181], [-0.0, 5.379, -7.182], [6.208, 5.379, -7.182], [-1.551, 2.686, -7.182], [-4.659, 2.694, -7.173], [-3.11, 5.377, -7.172], [1.557, 2.688, -7.173], [-4.658, 2.691, -5.268], [-3.106, 5.378, -5.267], [-1.552, 2.688, -5.271], [0.0, 5.38, -5.271], [-0.001, 0.0, -5.271], [1.554, 2.689, -5.268], [3.107, 5.38, -5.27], [-6.213, 3.585, -4.684], [3.106, 3.587, -4.684], [-3.105, 3.585, -4.684], [-1.553, 6.276, -4.686], [-1.554, 0.896, -4.685], [-0.0, 3.586, -4.686], [1.553, 6.276, -4.686], [-6.212, 3.586, -2.781], [3.106, 3.586, -2.781], [-3.106, 3.586, -2.781], [-1.553, 6.276, -2.781], [-1.553, 0.897, -2.781], [0.0, 3.586, -2.781], [1.553, 6.276, -2.781], [-4.659, 2.69, -2.193], [-3.106, 5.38, -2.193], [-1.553, 2.69, -2.193], [0.0, 5.38, -2.193], [0.0, 0.0, -2.193], [1.553, 2.69, -2.193], [3.106, 5.38, -2.193], [-4.659, 2.69, -0.294], [-3.106, 5.38, -0.294], [-1.553, 2.69, -0.294], [0.0, 5.38, -0.294], [0.0, 0.0, -0.294], [1.553, 2.69, -0.294], [3.106, 5.38, -0.294], [-6.212, 3.586, 0.294], [3.106, 3.586, 0.294], [-3.106, 3.586, 0.294], [-1.553, 6.276, 0.294], [-1.553, 0.897, 0.294], [0.0, 3.586, 0.294], [1.553, 6.276, 0.294], [-6.212, 3.586, 2.193], [3.106, 3.586, 2.193], [-3.106, 3.586, 2.193], [-1.553, 6.276, 2.193], [-1.553, 0.897, 2.193], [0.0, 3.586, 2.193], [1.553, 6.276, 2.193], [-4.659, 2.69, 2.781], [-3.106, 5.38, 2.781], [-1.553, 2.69, 2.781], [0.0, 5.38, 2.781], [0.0, 0.0, 2.781], [1.553, 2.69, 2.781], [3.106, 5.38, 2.781], [-4.654, 2.691, 4.683], [-3.105, 5.38, 4.678], [-1.552, 2.688, 4.68], [-0.002, 5.382, 4.684], [0.002, 0.001, 4.68], [1.552, 2.69, 4.68], [3.107, 5.376, 4.684], [-6.21, 3.588, 5.27], [3.107, 3.579, 5.277], [-3.1, 3.59, 5.277], [-1.559, 6.278, 5.277], [-1.551, 0.894, 5.27], [-0.002, 3.586, 5.27], [1.554, 6.276, 5.267], [-0.008, 3.587, 7.17], [1.554, 6.276, 7.167], [-6.207, 3.592, 7.17], [-1.549, 0.889, 7.17], [3.103, 3.578, 7.178], [-3.096, 3.587, 7.178], [-1.557, 6.284, 7.179], [3.108, 5.37, 7.743], [-0.008, 5.382, 7.744], [-4.651, 2.696, 7.746], [1.54, 2.694, 7.768], [-1.55, 2.675, 7.769], [0.012, 0.009, 7.77], [-3.105, 5.379, 7.803], [3.094, 5.356, 9.642], [-0.008, 5.399, 9.643], [-4.633, 2.686, 9.645], [1.524, 2.702, 9.675], [-1.549, 2.654, 9.678], [-7.735, 2.704, 9.678], [-3.104, 5.377, 9.712], [1.556, 6.273, 10.118], [-1.56, 0.838, 10.205], [-0.04, 3.618, 10.204], [-6.16, 3.604, 10.212], [3.068, 3.578, 10.229], [-1.535, 6.308, 10.231], [-3.081, 3.553, 10.235], [1.563, 6.269, 12.18], [4.223, 5.56, 12.204], [-0.378, 4.315, 12.206], [-5.358, 3.546, 12.208], [2.283, 3.61, 12.219], [-1.093, 6.977, 12.22], [-2.704, 2.836, 12.221], [0.017, 1.778, 12.336], [-3.089, 5.371, 12.378], [2.626, 5.12, 14.36], [0.042, 5.92, 14.361], [-4.184, 2.38, 14.363], [-1.585, 1.561, 14.38], [0.62, 3.278, 14.38], [-6.757, 3.201, 14.383], [-2.611, 6.899, 14.391], [-4.655, 5.025, 14.392], [-2.007, 4.187, 14.393], [-3.62, 3.875, 16.544], [1.561, 2.09, 16.552], [-5.683, 2.079, 16.552], [-1.026, 2.971, 16.553], [-0.495, 0.291, 16.552], [-1.535, 5.662, 16.543], [-3.094, 1.189, 16.551], [3.641, 3.884, 16.543], [1.052, 4.772, 16.552], [-5.16, 3.568, 18.727], [0.012, 1.784, 18.746], [-1.028, 7.167, 18.728], [-2.571, 2.683, 18.727], [4.144, 5.372, 18.727], [-3.094, 5.371, 18.715], [1.565, 6.266, 18.746], [2.083, 3.571, 18.727], [-0.499, 4.482, 18.727], [-6.726, 3.264, 20.911], [-1.548, 1.501, 20.91], [-2.58, 6.854, 20.906], [-4.14, 2.397, 20.911], [2.62, 5.075, 20.912], [-4.634, 5.074, 20.906], [0.006, 5.951, 20.911], [0.548, 3.277, 20.911], [-2.066, 4.184, 20.906]]}, "structure_relaxed_in_r2scan": {"lattice_angstrom": [[6.212, 5.38, 0.0], [-7.765, 2.69, 0.0], [-0.029, -3.602, 37.883]], "species": ["Rh", "Rh", "Rh", "Rh", "Rh", "Rh", "Rh", "Rh", "Rh", "Rh", "Rh", "Rh", "Rh", "Rh", "Rh", "Rh", "Rh", "Rh", "Al", "Al", "Al", "Al", "Al", "Al", "Al", "N", "N", "N", "N", "N", "N", "N", "Al", "Al", "Al", "Al", "Al", "Al", "Al", "N", "N", "N", "N", "N", "N", "N", "Al", "Al", "Al", "Al", "Al", "Al", "Al", "N", "N", "N", "N", "N", "N", "N", "Al", "Al", "Al", "Al", "Al", "Al", "Al", "N", "N", "N", "N", "N", "N", "N", "Al", "Al", "Al", "Al", "Al", "Al", "Al", "N", "N", "N", "N", "N", "N", "N", "Al", "Al", "Al", "Al", "Al", "Al", "Al", "N", "N", "N", "N", "N", "N", "N", "Al", "Al", "Al", "Al", "Al", "Al", "Al", "N", "N", "N", "N", "N", "N", "N", "Al", "Al", "Al", "Al", "Al", "Al", "Al", "N", "N", "N", "N", "N", "N", "N", "Al", "Al", "Al", "Al", "Al", "Al", "Al", "N", "N", "N", "N", "N", "N", "N", "Rh", "Rh", "Rh", "Rh", "Rh", "Rh", "Rh", "Rh", "Rh", "Rh", "Rh", "Rh", "Rh", "Rh", "Rh", "Rh", "Rh", "Rh", "Rh", "Rh", "Rh", "Rh", "Rh", "Rh", "Rh", "Rh", "Rh", "Rh", "Rh", "Rh", "Rh", "Rh", "Rh", "Rh", "Rh", "Rh", "Rh", "Rh", "Rh", "Rh", "Rh", "Rh", "Rh", "Rh", "Rh"], "cartesian_positions_angstrom": [[-1.024, 6.585, -14.831], [-0.524, 3.88, -14.826], [1.567, 5.678, -14.831], [-3.105, 4.796, -14.814], [2.06, 2.971, -14.818], [-5.155, 2.983, -14.816], [-0.007, 1.185, -14.79], [4.14, 4.792, -14.796], [-2.575, 2.092, -14.792], [0.004, 5.378, -12.708], [-6.725, 2.67, -12.647], [0.52, 2.699, -12.644], [2.573, 4.485, -12.651], [-2.058, 3.599, -12.645], [-2.582, 6.263, -12.654], [-4.151, 1.79, -12.643], [-4.666, 4.482, -12.61], [-1.552, 0.888, -12.577], [1.574, 2.679, -10.299], [-4.663, 2.712, -10.301], [-3.124, 5.368, -10.305], [3.08, 5.385, -10.296], [-1.545, 8.045, -10.299], [-1.538, 2.707, -10.296], [-0.002, 5.379, -10.249], [-1.554, 0.896, -9.708], [3.105, 3.59, -9.652], [-3.103, 3.586, -9.653], [-6.215, 3.583, -9.65], [-1.566, 6.266, -9.649], [1.549, 6.291, -9.648], [0.014, 3.579, -9.65], [-1.554, 0.896, -7.776], [3.104, 3.586, -7.756], [-6.211, 3.584, -7.755], [-3.106, 3.588, -7.757], [-1.56, 6.273, -7.755], [1.553, 6.284, -7.754], [0.006, 3.581, -7.755], [3.109, 5.383, -7.173], [-0.0, 5.379, -7.167], [6.206, 5.381, -7.173], [-1.552, 2.684, -7.173], [-4.658, 2.693, -7.159], [-3.109, 5.378, -7.159], [1.555, 2.687, -7.159], [-4.659, 2.69, -5.266], [-3.106, 5.379, -5.266], [-1.554, 2.687, -5.272], [-0.0, 5.379, -5.27], [-0.002, 0.001, -5.272], [1.553, 2.69, -5.266], [3.108, 5.38, -5.272], [-6.213, 3.586, -4.678], [3.106, 3.588, -4.678], [-3.105, 3.586, -4.678], [-1.553, 6.278, -4.68], [-1.553, 0.896, -4.678], [-0.002, 3.586, -4.68], [1.554, 6.275, -4.68], [-6.212, 3.586, -2.781], [3.106, 3.586, -2.781], [-3.106, 3.586, -2.781], [-1.553, 6.276, -2.781], [-1.553, 0.897, -2.781], [0.0, 3.586, -2.781], [1.553, 6.276, -2.781], [-4.659, 2.69, -2.193], [-3.106, 5.38, -2.193], [-1.553, 2.69, -2.193], [0.0, 5.38, -2.193], [0.0, 0.0, -2.193], [1.553, 2.69, -2.193], [3.106, 5.38, -2.193], [-4.659, 2.69, -0.294], [-3.106, 5.38, -0.294], [-1.553, 2.69, -0.294], [0.0, 5.38, -0.294], [0.0, 0.0, -0.294], [1.553, 2.69, -0.294], [3.106, 5.38, -0.294], [-6.212, 3.586, 0.294], [3.106, 3.586, 0.294], [-3.106, 3.586, 0.294], [-1.553, 6.276, 0.294], [-1.553, 0.897, 0.294], [0.0, 3.586, 0.294], [1.553, 6.276, 0.294], [-6.212, 3.586, 2.193], [3.106, 3.586, 2.193], [-3.106, 3.586, 2.193], [-1.553, 6.276, 2.193], [-1.553, 0.897, 2.193], [0.0, 3.586, 2.193], [1.553, 6.276, 2.193], [-4.659, 2.69, 2.781], [-3.106, 5.38, 2.781], [-1.553, 2.69, 2.781], [0.0, 5.38, 2.781], [0.0, 0.0, 2.781], [1.553, 2.69, 2.781], [3.106, 5.38, 2.781], [-4.656, 2.691, 4.684], [-3.105, 5.379, 4.68], [-1.551, 2.688, 4.681], [-0.001, 5.38, 4.684], [0.002, 0.0, 4.682], [1.553, 2.689, 4.682], [3.107, 5.377, 4.685], [-6.21, 3.587, 5.266], [3.108, 3.58, 5.271], [-3.1, 3.589, 5.271], [-1.556, 6.278, 5.271], [-1.55, 0.895, 5.266], [-0.0, 3.586, 5.266], [1.554, 6.276, 5.263], [-0.004, 3.587, 7.168], [1.555, 6.276, 7.165], [-6.205, 3.59, 7.169], [-1.549, 0.89, 7.169], [3.102, 3.578, 7.174], [-3.095, 3.585, 7.173], [-1.554, 6.284, 7.174], [3.108, 5.37, 7.735], [-0.005, 5.383, 7.739], [-4.649, 2.694, 7.74], [1.542, 2.691, 7.758], [-1.548, 2.678, 7.76], [0.012, 0.008, 7.759], [-3.103, 5.378, 7.78], [3.096, 5.36, 9.641], [-0.004, 5.395, 9.644], [-4.636, 2.686, 9.646], [1.534, 2.7, 9.671], [-1.549, 2.664, 9.672], [-7.741, 2.702, 9.672], [-3.105, 5.38, 9.688], [1.557, 6.274, 10.128], [-1.559, 0.848, 10.195], [-0.032, 3.613, 10.205], [-6.165, 3.601, 10.204], [3.074, 3.58, 10.214], [-1.537, 6.306, 10.223], [-3.081, 3.56, 10.233], [1.574, 6.269, 12.204], [4.242, 5.537, 12.207], [-0.388, 4.342, 12.215], [-5.338, 3.562, 12.211], [2.283, 3.612, 12.228], [-1.086, 7.004, 12.219], [-2.679, 2.806, 12.226], [0.019, 1.797, 12.323], [-3.075, 5.361, 12.387], [2.626, 5.106, 14.365], [0.028, 5.949, 14.364], [-4.161, 2.388, 14.364], [-1.575, 1.528, 14.384], [0.613, 3.298, 14.385], [-6.754, 3.232, 14.382], [-2.599, 6.884, 14.392], [-4.653, 5.025, 14.397], [-1.998, 4.172, 14.402], [-3.612, 3.882, 16.553], [1.565, 2.08, 16.556], [-5.685, 2.08, 16.552], [-1.022, 2.972, 16.558], [-0.508, 0.287, 16.564], [-1.547, 5.666, 16.55], [-3.095, 1.194, 16.556], [3.638, 3.874, 16.552], [1.052, 4.774, 16.547], [-5.184, 3.572, 18.732], [-0.005, 1.78, 18.749], [-1.032, 7.157, 18.728], [-2.596, 2.678, 18.736], [4.136, 5.37, 18.726], [-3.108, 5.367, 18.736], [1.55, 6.263, 18.737], [2.072, 3.576, 18.72], [-0.512, 4.469, 18.727], [-6.716, 3.27, 20.913], [-1.545, 1.485, 20.915], [-2.576, 6.862, 20.906], [-4.138, 2.396, 20.919], [2.61, 5.074, 20.912], [-4.644, 5.087, 20.904], [0.002, 5.949, 20.917], [0.537, 3.278, 20.904], [-2.068, 4.179, 20.905]]}}, {"contact_face": "(110)", "contact_strains_percent": [2.2, 0.1], "area_angstrom2": 41.8, "formula": "Al45N45Rh40", "electron_barrier_eV": 3.71, "hole_barrier_eV": 1.9, "interface_energy_J_per_m2": 2.63, "rough_electron_barrier_at_the_opposite_face_eV": 2.29, "k_mesh": [6, 4, 1], "largest_force_eV_per_angstrom": 0.117, "relaxation_settled": true, "thickest_mixed_layer_angstrom": 0.0, "contact_atoms": 40, "contact_atoms_over_3.6_angstrom_from_the_semiconductors": 25, "structure_from_the_learned_potential": {"lattice_angstrom": [[4.659, 2.69, 0.0], [-6.212, 5.38, 0.0], [2.516, -1.248, 36.173]], "species": ["Rh", "Rh", "Rh", "Rh", "Rh", "Rh", "Rh", "Rh", "Rh", "Rh", "Rh", "Rh", "Al", "Al", "Al", "Al", "Al", "N", "N", "N", "N", "N", "Al", "Al", "Al", "Al", "Al", "N", "N", "N", "N", "N", "Al", "Al", "Al", "Al", "Al", "N", "N", "N", "N", "N", "Al", "Al", "Al", "Al", "Al", "N", "N", "N", "N", "N", "Al", "Al", "Al", "Al", "Al", "N", "N", "N", "N", "N", "Al", "Al", "Al", "Al", "Al", "N", "N", "N", "N", "N", "Al", "Al", "Al", "Al", "Al", "N", "N", "N", "N", "N", "Al", "Al", "Al", "Al", "Al", "N", "N", "N", "N", "N", "Al", "Al", "Al", "Al", "Al", "N", "N", "N", "N", "N", "Rh", "Rh", "Rh", "Rh", "Rh", "Rh", "Rh", "Rh", "Rh", "Rh", "Rh", "Rh", "Rh", "Rh", "Rh", "Rh", "Rh", "Rh", "Rh", "Rh", "Rh", "Rh", "Rh", "Rh", "Rh", "Rh", "Rh", "Rh"], "cartesian_positions_angstrom": [[1.864, 5.111, -14.849], [-2.404, 7.131, -14.85], [-4.733, 5.776, -14.725], [-0.471, 3.773, -14.726], [-0.674, 1.404, -13.47], [-0.283, 6.137, -13.409], [-2.592, 4.755, -13.405], [1.69, 2.768, -13.378], [1.84, 5.109, -12.273], [-2.417, 7.105, -12.272], [-4.732, 5.823, -12.16], [-0.427, 3.746, -12.16], [1.604, 2.718, -10.458], [0.021, 5.413, -10.299], [-3.065, 5.379, -10.3], [-1.566, 2.679, -10.153], [4.643, 2.684, -10.153], [0.034, 3.577, -9.708], [1.562, 0.928, -9.709], [-1.529, 6.249, -9.642], [-3.117, 3.619, -9.639], [3.092, 3.578, -9.635], [0.013, 3.585, -7.761], [1.558, 0.908, -7.762], [3.093, 3.579, -7.729], [-1.549, 6.263, -7.727], [-3.116, 3.596, -7.726], [-1.549, 2.695, -7.193], [-6.204, 5.379, -7.194], [0.003, 5.367, -7.172], [1.546, 2.685, -7.172], [-3.114, 5.388, -7.172], [-3.109, 5.382, -5.259], [-1.55, 2.692, -5.269], [0.001, 5.375, -5.259], [0.004, 0.001, -5.269], [1.55, 2.687, -5.259], [1.551, 0.896, -4.686], [-3.105, 3.585, -4.692], [-1.553, 6.277, -4.692], [3.106, 3.586, -4.696], [-0.001, 3.584, -4.686], [1.553, 0.897, -2.781], [-3.106, 3.586, -2.781], [-1.553, 6.276, -2.781], [3.106, 3.586, -2.781], [0.0, 3.586, -2.781], [-3.106, 5.38, -2.193], [-1.553, 2.69, -2.193], [0.0, 5.38, -2.193], [0.0, 0.0, -2.193], [1.553, 2.69, -2.193], [-3.106, 5.38, -0.294], [-1.553, 2.69, -0.294], [0.0, 5.38, -0.294], [0.0, 0.0, -0.294], [1.553, 2.69, -0.294], [1.553, 0.897, 0.294], [-3.106, 3.586, 0.294], [-1.553, 6.276, 0.294], [3.106, 3.586, 0.294], [0.0, 3.586, 0.294], [1.553, 0.897, 2.193], [-3.106, 3.586, 2.193], [-1.553, 6.276, 2.193], [3.106, 3.586, 2.193], [0.0, 3.586, 2.193], [-3.106, 5.38, 2.781], [-1.553, 2.69, 2.781], [0.0, 5.38, 2.781], [0.0, 0.0, 2.781], [1.553, 2.69, 2.781], [-3.105, 5.383, 4.684], [-1.55, 2.691, 4.686], [-0.002, 5.381, 4.681], [0.003, -0.002, 4.684], [1.554, 2.686, 4.681], [1.554, 0.894, 5.282], [-3.11, 3.588, 5.259], [-1.554, 6.277, 5.283], [3.106, 3.581, 5.259], [0.007, 3.59, 5.269], [-3.113, 3.586, 7.154], [3.102, 3.58, 7.155], [0.017, 3.596, 7.172], [-4.657, 6.27, 7.195], [-1.558, 6.281, 7.195], [-1.549, 2.692, 7.688], [0.0, 5.392, 7.771], [1.563, 2.683, 7.771], [-0.016, 0.014, 7.777], [-3.101, 5.358, 7.776], [-1.536, 2.698, 9.557], [-3.075, 5.325, 9.691], [-0.029, 0.05, 9.692], [0.013, 5.401, 9.698], [1.581, 2.684, 9.698], [-0.002, 3.581, 10.103], [-1.561, 6.3, 10.185], [-4.638, 6.251, 10.187], [3.065, 3.658, 10.248], [-3.062, 3.51, 10.252], [-2.406, 2.186, 11.956], [-4.371, 5.578, 12.116], [-1.999, 6.852, 12.118], [-0.07, 3.531, 12.129], [2.053, 2.529, 13.35], [0.121, 5.875, 13.344], [-0.292, 1.175, 13.361], [-2.223, 4.523, 13.371], [-2.412, 2.182, 14.666], [-4.357, 5.534, 14.725], [-2.035, 6.893, 14.731], [-0.086, 3.525, 14.746], [2.05, 2.516, 16.041], [0.108, 5.881, 16.04], [-0.276, 1.173, 16.043], [-2.219, 4.539, 16.043], [-2.414, 2.182, 17.374], [-4.352, 5.545, 17.415], [-0.084, 3.528, 17.432], [-2.029, 6.889, 17.421], [-2.22, 4.536, 18.712], [2.052, 2.52, 18.711], [0.11, 5.88, 18.699], [-0.283, 1.173, 18.7], [-2.033, 6.886, 20.059], [-2.413, 2.18, 20.039], [-4.348, 5.549, 20.04], [-0.086, 3.53, 20.053]]}, "structure_relaxed_in_r2scan": {"lattice_angstrom": [[4.659, 2.69, 0.0], [-6.212, 5.38, 0.0], [2.49, -1.253, 36.162]], "species": ["Rh", "Rh", "Rh", "Rh", "Rh", "Rh", "Rh", "Rh", "Rh", "Rh", "Rh", "Rh", "Al", "Al", "Al", "Al", "Al", "N", "N", "N", "N", "N", "Al", "Al", "Al", "Al", "Al", "N", "N", "N", "N", "N", "Al", "Al", "Al", "Al", "Al", "N", "N", "N", "N", "N", "Al", "Al", "Al", "Al", "Al", "N", "N", "N", "N", "N", "Al", "Al", "Al", "Al", "Al", "N", "N", "N", "N", "N", "Al", "Al", "Al", "Al", "Al", "N", "N", "N", "N", "N", "Al", "Al", "Al", "Al", "Al", "N", "N", "N", "N", "N", "Al", "Al", "Al", "Al", "Al", "N", "N", "N", "N", "N", "Al", "Al", "Al", "Al", "Al", "N", "N", "N", "N", "N", "Rh", "Rh", "Rh", "Rh", "Rh", "Rh", "Rh", "Rh", "Rh", "Rh", "Rh", "Rh", "Rh", "Rh", "Rh", "Rh", "Rh", "Rh", "Rh", "Rh", "Rh", "Rh", "Rh", "Rh", "Rh", "Rh", "Rh", "Rh"], "cartesian_positions_angstrom": [[1.89, 5.109, -14.845], [-2.385, 7.14, -14.848], [-4.71, 5.791, -14.741], [-0.443, 3.772, -14.744], [-0.64, 1.41, -13.448], [-0.26, 6.147, -13.439], [-2.564, 4.763, -13.446], [1.71, 2.778, -13.38], [1.859, 5.149, -12.27], [-2.37, 7.094, -12.271], [-4.7, 5.825, -12.154], [-0.408, 3.768, -12.156], [1.62, 2.732, -10.468], [0.019, 5.421, -10.306], [-3.061, 5.375, -10.299], [-1.574, 2.66, -10.157], [4.621, 2.688, -10.162], [0.025, 3.574, -9.723], [1.554, 0.928, -9.726], [-1.53, 6.254, -9.629], [-3.115, 3.618, -9.627], [3.092, 3.579, -9.596], [0.01, 3.583, -7.784], [1.554, 0.908, -7.785], [3.092, 3.579, -7.721], [-1.551, 6.263, -7.733], [-3.117, 3.595, -7.732], [-1.55, 2.699, -7.182], [-6.202, 5.379, -7.182], [0.002, 5.364, -7.169], [1.54, 2.682, -7.17], [-3.118, 5.39, -7.17], [-3.112, 5.384, -5.263], [-1.55, 2.694, -5.269], [-0.0, 5.373, -5.262], [0.005, 0.001, -5.269], [1.546, 2.686, -5.264], [1.551, 0.897, -4.682], [-3.106, 3.587, -4.691], [-1.553, 6.276, -4.691], [3.105, 3.586, -4.697], [-0.001, 3.585, -4.682], [1.553, 0.897, -2.781], [-3.106, 3.586, -2.781], [-1.553, 6.276, -2.781], [3.106, 3.586, -2.781], [0.0, 3.586, -2.781], [-3.106, 5.38, -2.193], [-1.553, 2.69, -2.193], [0.0, 5.38, -2.193], [0.0, 0.0, -2.193], [1.553, 2.69, -2.193], [-3.106, 5.38, -0.294], [-1.553, 2.69, -0.294], [0.0, 5.38, -0.294], [0.0, 0.0, -0.294], [1.553, 2.69, -0.294], [1.553, 0.897, 0.294], [-3.106, 3.586, 0.294], [-1.553, 6.276, 0.294], [3.106, 3.586, 0.294], [0.0, 3.586, 0.294], [1.553, 0.897, 2.193], [-3.106, 3.586, 2.193], [-1.553, 6.276, 2.193], [3.106, 3.586, 2.193], [0.0, 3.586, 2.193], [-3.106, 5.38, 2.781], [-1.553, 2.69, 2.781], [0.0, 5.38, 2.781], [0.0, 0.0, 2.781], [1.553, 2.69, 2.781], [-3.107, 5.38, 4.685], [-1.551, 2.689, 4.687], [-0.003, 5.38, 4.682], [0.002, -0.004, 4.684], [1.554, 2.684, 4.682], [1.553, 0.892, 5.278], [-3.11, 3.586, 5.257], [-1.555, 6.275, 5.278], [3.106, 3.58, 5.257], [0.007, 3.588, 5.264], [-3.113, 3.582, 7.153], [3.102, 3.576, 7.154], [0.016, 3.592, 7.167], [-4.657, 6.266, 7.188], [-1.557, 6.276, 7.189], [-1.548, 2.688, 7.688], [-0.002, 5.386, 7.764], [1.561, 2.678, 7.763], [-0.014, 0.009, 7.771], [-3.101, 5.356, 7.77], [-1.534, 2.696, 9.557], [-3.069, 5.324, 9.685], [-0.025, 0.052, 9.687], [0.011, 5.399, 9.692], [1.58, 2.682, 9.69], [-0.002, 3.58, 10.12], [-1.562, 6.306, 10.194], [-4.631, 6.246, 10.194], [3.066, 3.654, 10.239], [-3.062, 3.511, 10.241], [-2.408, 2.187, 11.965], [-4.366, 5.572, 12.125], [-2.01, 6.873, 12.126], [-0.078, 3.533, 12.144], [2.048, 2.525, 13.36], [0.115, 5.876, 13.343], [-0.291, 1.189, 13.363], [-2.214, 4.525, 13.377], [-2.414, 2.182, 14.67], [-4.352, 5.547, 14.72], [-2.022, 6.892, 14.721], [-0.086, 3.526, 14.74], [2.051, 2.517, 16.038], [0.105, 5.878, 16.038], [-0.275, 1.176, 16.044], [-2.22, 4.543, 16.042], [-2.414, 2.185, 17.361], [-4.348, 5.545, 17.395], [-0.085, 3.527, 17.407], [-2.033, 6.89, 17.392], [-2.216, 4.536, 18.711], [2.049, 2.525, 18.708], [0.116, 5.883, 18.704], [-0.281, 1.168, 18.707], [-2.03, 6.892, 20.055], [-2.413, 2.182, 20.031], [-4.349, 5.548, 20.046], [-0.084, 3.531, 20.05]]}}], "run_times": ["structure search with the learned potential PET-MAD, 5 runs (82 to 189 atoms): 283 to 1,031 s each on 16 vCPUs (AMD EPYC, Intel Xeon).", "r²SCAN relaxation in our DFT code, 4 runs (82 to 189 atoms): 100 to 610 s each on 16 vCPUs (AMD EPYC, Intel Xeon).", "r²SCAN single point in our DFT code (82 atoms): 960 s on 16 vCPUs (Intel Xeon).", "r²SCAN single point in our DFT code, 3 runs (130 to 189 atoms): 122 to 446 s each on 16 vCPUs (AMD EPYC, Intel Xeon)."]}